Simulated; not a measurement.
{"formula": "Co8RhS8", "space_group": "Fm-3m", "property": "phonon spectrum", "method": {"name": "harmonic phonons by finite displacements in r²SCAN", "program": "The DFT code for the forces and phonopy 4.13 for the interpolation, with our own scripts for the force constants and sums", "known_error": "In our tests on crystals that r²SCAN makes magnetic metals, the highest optical frequency at Γ, without any longitudinal shift, was typically 4% from the measured one and at worst 19% (12 crystals), but it gave a stable ferromagnet (hcp Co) a large imaginary mode in two programs."}, "notes": ["The force constants are from frozen waves at 4 distinct wavevectors, on a superlattice that is at least 13 Å across.", "Its magnetic state has less symmetry than its space group, as has any distortion that comes with it, which can split modes, and where it makes two kinds of one named point, the softer is listed.", "The electrons are smeared by 0.15 eV, which weakens any anomaly that comes from the Fermi surface.", "The sums over the modes are given whether or not the crystal survives to each temperature, and leave out anharmonicity, thermal expansion, the electrons' part and the spins' part.", "The k-points can move a metal's low modes far: in our tests a denser mesh raised one by half in one metal, and made a large imaginary one real in another.", "The spectrum is that of this magnetic state, and weak moments that the real metal lacks could hide an instability.", "An instability that the Fermi surface causes between the calculated wavevectors could be missed, as could a weak one to a uniform strain.", "The Debye temperature is that of a Debye spectrum with the same mean frequency, and can lie far from the usual one, which rests on the sound waves.", "The dispersion's lines are in the reciprocal axes of the conventional cell, and run from Γ up to the wave that doubles the primitive cell. A point with * is interpolated, which is least sure for the lowest branches, and can make a real mode imaginary. The moments make some equivalent directions unlike. Each line is only one of those, and its indices don't say which.", "The remaining notes are on the crystal's structure and ground state.", "r²SCAN puts the magnetic metals Cr, Fe and Co too low in energy beside many of their compounds, so this crystal's energy above the hull may be too high."], "caution": "The crystal's structure or ground state is in some doubt; see the notes after the results.", "structure": {"cell": {"a": 9.83}, "sites": [["Co", "32f", 0.3739, 0.3739, 0.3739], ["Rh", "4a", 0, 0, 0], ["S", "8c", 0.25, 0.25, 0.25], ["S", "24e", 0.2438, 0, 0]], "relaxed_in": "r²SCAN", "starting_structure": "a calculated one from the Materials Project"}, "values": {"has_imaginary_modes": false, "highest_frequency_cm-1": 475, "optical_frequencies_at_gamma_cm-1": [136, 137, 137, 152, 154, 154, 160, 160, 161, 210, 211, 218, 222, 223, 223, 225, 227, 235, 235, 238, 259, 259, 260, 289, 328, 328, 332, 332, 334, 356, 356, 356, 375, 377, 377, 384, 404, 404, 405, 416, 416, 417, 418, 418, 423, 423, 424, 451], "frequencies_at_zone_boundary_cm-1": {"L": [90, 90, 105, 106, 134, 138, 146, 154, 154, 163, 163, 190, 190, 201, 203, 216, 216, 223, 229, 229, 238, 240, 245, 256, 258, 262, 273, 326, 342, 347, 348, 348, 351, 355, 359, 366, 368, 373, 375, 387, 398, 404, 406, 409, 409, 421, 422, 424, 425, 428, 475], "X": [96, 96, 119, 120, 121, 135, 137, 154, 156, 158, 158, 161, 193, 206, 207, 212, 213, 218, 220, 240, 240, 251, 252, 254, 255, 259, 261, 337, 345, 346, 348, 356, 358, 360, 361, 362, 374, 376, 377, 380, 396, 399, 402, 411, 412, 414, 414, 431, 435, 435, 472]}, "dispersion_cm-1": {"(ζ, 0, 0)": {"ζ = 0": [0, 0, 0, 136, 137, 137, 152, 154, 154, 160, 160, 161, 210, 211, 218, 222, 223, 223, 225, 227, 235, 235, 238, 259, 259, 260, 289, 328, 328, 332, 332, 334, 356, 356, 356, 375, 377, 377, 384, 404, 404, 405, 416, 416, 417, 418, 418, 423, 423, 424, 451], "ζ = 1/2*": [56, 59, 95, 130, 135, 136, 140, 143, 144, 162, 175, 175, 206, 209, 212, 215, 217, 218, 221, 234, 235, 239, 239, 260, 261, 262, 279, 335, 337, 340, 343, 348, 354, 355, 358, 367, 374, 377, 379, 397, 400, 403, 404, 413, 415, 416, 416, 426, 429, 430, 466], "ζ = 1": [96, 96, 119, 120, 121, 135, 137, 154, 156, 158, 158, 161, 193, 206, 207, 212, 213, 218, 220, 240, 240, 251, 252, 254, 255, 259, 261, 337, 345, 346, 348, 356, 358, 360, 361, 362, 374, 376, 377, 380, 396, 399, 402, 411, 412, 414, 414, 431, 435, 435, 472]}, "(ζ, ζ, 0)": {"ζ = 0": [0, 0, 0, 136, 137, 137, 152, 154, 154, 160, 160, 161, 210, 211, 218, 222, 223, 223, 225, 227, 235, 235, 238, 259, 259, 260, 289, 328, 328, 332, 332, 334, 356, 356, 356, 375, 377, 377, 384, 404, 404, 405, 416, 416, 417, 418, 418, 423, 423, 424, 451], "ζ = 1/2*": [79, 83, 116, 125, 125, 132, 144, 147, 152, 161, 175, 175, 192, 209, 210, 210, 212, 225, 228, 234, 234, 237, 245, 255, 263, 265, 270, 325, 338, 343, 345, 350, 356, 356, 361, 368, 369, 369, 379, 387, 398, 403, 405, 408, 412, 416, 416, 428, 430, 431, 472], "ζ = 1": [97, 97, 116, 116, 121, 141, 144, 156, 156, 158, 158, 162, 208, 208, 209, 209, 217, 217, 219, 235, 235, 240, 243, 250, 250, 256, 266, 319, 319, 339, 346, 346, 358, 360, 360, 361, 361, 364, 378, 383, 399, 399, 403, 407, 407, 411, 412, 430, 436, 436, 470]}, "(ζ, ζ, ζ)": {"ζ = 0": [0, 0, 0, 136, 137, 137, 152, 154, 154, 160, 160, 161, 210, 211, 218, 222, 223, 223, 225, 227, 235, 235, 238, 259, 259, 260, 289, 328, 328, 332, 332, 334, 356, 356, 356, 375, 377, 377, 384, 404, 404, 405, 416, 416, 417, 418, 418, 423, 423, 424, 451], "ζ = 1/4*": [51, 52, 85, 127, 127, 143, 144, 146, 147, 170, 173, 175, 202, 209, 210, 217, 217, 227, 228, 228, 230, 237, 239, 258, 259, 266, 280, 328, 337, 337, 339, 346, 353, 357, 357, 366, 372, 375, 381, 398, 404, 405, 405, 412, 412, 419, 421, 424, 425, 425, 465], "ζ = 1/2": [90, 90, 105, 106, 134, 138, 146, 154, 154, 163, 163, 190, 190, 201, 203, 216, 216, 223, 229, 229, 238, 240, 245, 256, 258, 262, 273, 326, 342, 347, 348, 348, 351, 355, 359, 366, 368, 373, 375, 387, 398, 404, 406, 409, 409, 421, 422, 424, 425, 428, 475]}}, "density_of_states": {"bin_width_cm-1": 25, "percent_of_modes": [0, 0, 1, 3, 4, 7, 6, 3, 10, 10, 8, 0, 0, 9, 12, 6, 12, 5, 2]}, "mean_frequency_cm-1": 281, "mean_frequency_by_element_cm-1": {"Co": 242, "Rh": 170, "S": 335}, "debye_temperature_of_the_mean_frequency_K": 540, "widest_gap_cm-1": 30, "branch_groups": [{"branches": 27, "range_cm-1": [0, 289], "kinetic_energy_percent": {"Co": 68, "S": 22, "Rh": 11}}, {"branches": 23, "range_cm-1": [319, 436], "kinetic_energy_percent": {"S": 75, "Co": 24}}, {"branches": 1, "range_cm-1": [451, 475], "kinetic_energy_percent": {"S": 84, "Co": 16}}], "zero_point_energy_meV_per_atom": 52.3, "vibrational_free_energy_meV_per_atom": {"50 K": 52, "100 K": 51, "200 K": 41, "298 K": 23, "600 K": -72, "1000 K": -256}, "vibrational_entropy_J_per_K_mol_atoms": {"50 K": 0.9, "100 K": 4.6, "200 K": 13.9, "298 K": 21.7, "600 K": 37.7, "1000 K": 50.1}, "isochoric_heat_capacity_J_per_K_mol_atoms": {"50 K": 2.5, "100 K": 8.9, "200 K": 17.7, "298 K": 21.1, "600 K": 23.9, "1000 K": 24.6}, "isochoric_specific_heat_at_298_K_J_per_g_K": 0.432, "mean_on_site_force_constant_N_per_m": {"Co": 235, "Rh": 196, "S": 231}, "rms_displacement_along_one_axis_at_298_K_Å": {"Co": 0.066, "Rh": 0.061, "S": 0.067}, "rms_displacement_along_one_axis_at_0_K_Å": {"Co": 0.038, "Rh": 0.033, "S": 0.043}}, "ground_state": {"method": "r²SCAN", "program": "dft", "energy_above_hull_meV_per_atom": 12, "magnetic_order": "antiferromagnetic", "kind_of_order_is_decided_in_this_method": false}, "notes_on_the_results": {"notes": ["The zone's boundary is listed only where a wave doubles the cell. The softest mode there has 67% of its kinetic energy on Co and 33% on S, and moves the atoms mostly across the wavevector.", "The forces are those of its calculated antiferromagnetic order at 0 K.", "The remaining notes are on the crystal's structure and ground state.", "The magnetic order is undecided, since the lowest states are too close to rank with confidence. DFT often gives a metal weak moments that the real one lacks, so this one's may not be real."]}, "run_times": {"this_property": ["r²SCAN single point, 42 runs (spin-polarised): from 87 s (17 atoms, 8×8×8 k-mesh) to 31 min (34 atoms, 256 k-points) on 16 vCPUs (Intel Xeon), summing to 11 h.", "phonopy, phonon spectrum and thermal properties from given force constants (17 atoms): 2 s on 4 vCPUs (Intel Xeon).", "phonopy, phonon density of states from given force constants (17 atoms): 2 s on 4 vCPUs (Intel Xeon).", "phonopy, phonon dispersion from given force constants (17 atoms): 2 s on 4 vCPUs (Intel Xeon).", "Together these used 168 vCPU-hours."]}}